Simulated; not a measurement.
{"series": "The ions of ZrMeFₙ, in the gas", "what_changes": "the number of F ligands, n", "about": "These values are gathered from the members' own records, and the series may have further members that aren't given here. A pair of members is compared in the methods that have both. The methods disagree on it if two put it in opposite orders, each by more than any stated margin, and it's otherwise too close to tell if one is within that margin. Signs are counted likewise. A percentage is null where the mean size is within the margin. Agreement between methods doesn't show that they're right.", "quantities": [{"quantity": "the vertical ionisation energy, in eV", "methods_and_checks": ["Single points in PySCF, in a triple-zeta basis with diffuse functions (quadruple zeta for CCSD(T)), on ωB97X-D3(BJ) structures, with a shared spin–orbit shift and, unless the value is vertical, zero-point energy. A member may never have been made. The check that follows covers only the members that are marked as within it. On 24 measured vertical ionisation energies of transition metals' compounds (d⁰ and d¹⁰ halides and oxides, metallocenes and two carbonyls), ωB97M-V is off by a mean of 0.22 eV (2.3%), which passes the limit of 5% that was set beforehand, as do its trends."], "members": [{"member": "ZrMe", "note": "The methods disagree on the spin of ZrMe: the quartet is lower in PBE0-D3(BJ) and r²SCAN-D4, by up to 0.15 eV. The relaxed ZrMe is taken as the doublet in every method. In the reference determinant of CCSD(T), ZrMe is a mixture of spins (⟨S²⟩ is 1.03, against 0.75 for a pure doublet), which makes CCSD(T) and B2GP-PLYP-D3(BJ) less sure.", "ωB97M-V": 6.22, "PBE0-D3(BJ)": 6.1, "r²SCAN-D4": 6.16, "B2GP-PLYP-D3(BJ)": 6.1, "CCSD(T)": 6.29}, {"member": "ZrMeF", "note": "The singlet of ZrMeF lies too close to its triplet to be sure of its spin.", "ωB97M-V": 6.75, "PBE0-D3(BJ)": 6.87, "r²SCAN-D4": 6.87, "B2GP-PLYP-D3(BJ)": 6.81, "CCSD(T)": 6.91}, {"member": "ZrMeF2", "ωB97M-V": 7.56, "PBE0-D3(BJ)": 7.6, "r²SCAN-D4": 7.55, "B2GP-PLYP-D3(BJ)": 7.6, "CCSD(T)": 7.62}, {"member": "ZrMeF3", "ωB97M-V": 10.75, "PBE0-D3(BJ)": 10.64, "r²SCAN-D4": 10.45, "B2GP-PLYP-D3(BJ)": 10.66, "CCSD(T)": 10.74}], "agreement": {"margin": 0.05, "all methods": {"on_each_member's_sign": {"agree": 4, "disagree": 0}, "on_each_pair's_order": {"agree": 6, "disagree": 0}}, "PBE0-D3(BJ) against ωB97M-V": {"on_each_member's_sign": {"agree": 4, "disagree": 0}, "on_each_pair's_order": {"agree": 6, "disagree": 0}, "mean_difference": -0.0175, "mean_absolute_difference_as_percent_of_the_mean_size": 1.2, "mean_absolute_difference_in_changes_between_members_as_percent_of_their_mean_size": 6.0}, "r²SCAN-D4 against ωB97M-V": {"on_each_member's_sign": {"agree": 4, "disagree": 0}, "on_each_pair's_order": {"agree": 6, "disagree": 0}, "mean_difference": -0.0625, "mean_absolute_difference_as_percent_of_the_mean_size": 1.6, "mean_absolute_difference_in_changes_between_members_as_percent_of_their_mean_size": 9.1}, "B2GP-PLYP-D3(BJ) against ωB97M-V": {"on_each_member's_sign": {"agree": 4, "disagree": 0}, "on_each_pair's_order": {"agree": 6, "disagree": 0}, "mean_difference": -0.0275, "mean_absolute_difference_as_percent_of_the_mean_size": 1.0, "mean_absolute_difference_in_changes_between_members_as_percent_of_their_mean_size": 4.7}, "CCSD(T) against ωB97M-V": {"on_each_member's_sign": {"agree": 4, "disagree": 0}, "on_each_pair's_order": {"agree": 6, "disagree": 0}, "mean_difference": 0.07, "mean_absolute_difference_as_percent_of_the_mean_size": 1.0, "mean_absolute_difference_in_changes_between_members_as_percent_of_their_mean_size": 3.6}}}, {"quantity": "the adiabatic ionisation energy, in eV", "methods_and_checks": ["Single points in PySCF, in a triple-zeta basis with diffuse functions (quadruple zeta for CCSD(T)), on ωB97X-D3(BJ) structures, with a shared spin–orbit shift and, unless the value is vertical, zero-point energy. A member may never have been made. Each ion has the lowest form that any start reached. Other isomers weren't searched for, and may lie lower. The check that follows covers only the members that are marked as within it. On 23 measured adiabatic ionisation energies of transition metals' compounds (small oxides, carbonyls, Cp compounds and three monofluorides), ωB97M-V is off by a mean of 0.22 eV (2.9%), which passes the limit of 5% that was set beforehand, as do its trends."], "members": [{"member": "ZrMe", "note": "The methods disagree on the spin of ZrMe: the quartet is lower in PBE0-D3(BJ) and r²SCAN-D4, by up to 0.15 eV. The relaxed ZrMe is taken as the doublet in every method. In the reference determinant of CCSD(T), ZrMe is a mixture of spins (⟨S²⟩ is 1.03, against 0.75 for a pure doublet), which makes CCSD(T) and B2GP-PLYP-D3(BJ) less sure.", "ωB97M-V": 6.2, "PBE0-D3(BJ)": 6.08, "r²SCAN-D4": 6.14, "B2GP-PLYP-D3(BJ)": 6.08, "CCSD(T)": 6.28}, {"member": "ZrMeF", "note": "The singlet of ZrMeF lies too close to its triplet to be sure of its spin.", "ωB97M-V": 6.58, "PBE0-D3(BJ)": 6.66, "r²SCAN-D4": 6.65, "B2GP-PLYP-D3(BJ)": 6.61, "CCSD(T)": 6.64}, {"member": "ZrMeF2", "ωB97M-V": 7.25, "PBE0-D3(BJ)": 7.25, "r²SCAN-D4": 7.2, "B2GP-PLYP-D3(BJ)": 7.29, "CCSD(T)": 7.31}, {"member": "ZrMeF3", "ωB97M-V": 9.76, "PBE0-D3(BJ)": 9.67, "r²SCAN-D4": 9.53, "B2GP-PLYP-D3(BJ)": 9.7, "CCSD(T)": 9.77}], "agreement": {"margin": 0.05, "all methods": {"on_each_member's_sign": {"agree": 4, "disagree": 0}, "on_each_pair's_order": {"agree": 6, "disagree": 0}}, "PBE0-D3(BJ) against ωB97M-V": {"on_each_member's_sign": {"agree": 4, "disagree": 0}, "on_each_pair's_order": {"agree": 6, "disagree": 0}, "mean_difference": -0.0325, "mean_absolute_difference_as_percent_of_the_mean_size": 1.0, "mean_absolute_difference_in_changes_between_members_as_percent_of_their_mean_size": 6.1}, "r²SCAN-D4 against ωB97M-V": {"on_each_member's_sign": {"agree": 4, "disagree": 0}, "on_each_pair's_order": {"agree": 6, "disagree": 0}, "mean_difference": -0.0675, "mean_absolute_difference_as_percent_of_the_mean_size": 1.4, "mean_absolute_difference_in_changes_between_members_as_percent_of_their_mean_size": 8.0}, "B2GP-PLYP-D3(BJ) against ωB97M-V": {"on_each_member's_sign": {"agree": 4, "disagree": 0}, "on_each_pair's_order": {"agree": 6, "disagree": 0}, "mean_difference": -0.0275, "mean_absolute_difference_as_percent_of_the_mean_size": 0.8, "mean_absolute_difference_in_changes_between_members_as_percent_of_their_mean_size": 5.0}, "CCSD(T) against ωB97M-V": {"on_each_member's_sign": {"agree": 4, "disagree": 0}, "on_each_pair's_order": {"agree": 6, "disagree": 0}, "mean_difference": 0.0525, "mean_absolute_difference_as_percent_of_the_mean_size": 0.7, "mean_absolute_difference_in_changes_between_members_as_percent_of_their_mean_size": 1.9}}}, {"quantity": "the adiabatic electron affinity, in eV", "methods_and_checks": ["Single points in PySCF, in a triple-zeta basis with diffuse functions (quadruple zeta for CCSD(T)), on ωB97X-D3(BJ) structures, with a shared spin–orbit shift and, unless the value is vertical, zero-point energy. A member may never have been made. Each ion has the lowest form that any start reached. Other isomers weren't searched for, and may lie lower. The check that follows covers only the members that are marked as within it. On 36 measured adiabatic electron affinities of transition metals' compounds (mostly oxides and carbonyls, with only two halides), ωB97M-V is off by a mean of 0.20 eV (9.8%), which passes the limit of 12% that was set beforehand, as do its trends."], "members": [{"member": "ZrMe", "note": "The methods disagree on the spin of ZrMe: the quartet is lower in PBE0-D3(BJ) and r²SCAN-D4, by up to 0.15 eV. The relaxed ZrMe is taken as the doublet in every method. In the reference determinant of CCSD(T), ZrMe is a mixture of spins (⟨S²⟩ is 1.03, against 0.75 for a pure doublet), which makes CCSD(T) and B2GP-PLYP-D3(BJ) less sure. Its own record has more doubts.", "ωB97M-V": 0.62, "PBE0-D3(BJ)": 0.7, "r²SCAN-D4": 0.69, "B2GP-PLYP-D3(BJ)": 0.6, "CCSD(T)": 0.69}, {"member": "ZrMeF", "note": "The singlet of ZrMeF lies too close to its triplet to be sure of its spin. In the reference determinant of B2GP-PLYP-D3(BJ), ZrMeF⁻ is a mixture of spins (⟨S²⟩ is 1.04, against 0.75 for a pure doublet), which makes B2GP-PLYP-D3(BJ) less sure.", "ωB97M-V": 0.89, "PBE0-D3(BJ)": 0.73, "r²SCAN-D4": 0.73, "B2GP-PLYP-D3(BJ)": 0.8, "CCSD(T)": 1.03}, {"member": "ZrMeF2", "ωB97M-V": 0.8, "PBE0-D3(BJ)": 0.69, "r²SCAN-D4": 0.64, "B2GP-PLYP-D3(BJ)": 0.83, "CCSD(T)": 0.95}, {"member": "ZrMeF3", "ωB97M-V": 0.34, "PBE0-D3(BJ)": 0.34, "r²SCAN-D4": 0.37, "B2GP-PLYP-D3(BJ)": 0.33, "CCSD(T)": 0.35}], "agreement": {"margin": 0.05, "all methods": {"on_each_member's_sign": {"agree": 4, "disagree": 0}, "on_each_pair's_order": {"agree": 3, "disagree": 0, "too_close_to_tell": 3}}, "PBE0-D3(BJ) against ωB97M-V": {"on_each_member's_sign": {"agree": 4, "disagree": 0}, "on_each_pair's_order": {"agree": 3, "disagree": 0, "too_close_to_tell": 3}, "mean_difference": -0.0475, "mean_absolute_difference_as_percent_of_the_mean_size": 13.2, "mean_absolute_difference_in_changes_between_members_as_percent_of_their_mean_size": 45.4}, "r²SCAN-D4 against ωB97M-V": {"on_each_member's_sign": {"agree": 4, "disagree": 0}, "on_each_pair's_order": {"agree": 4, "disagree": 0, "too_close_to_tell": 2}, "mean_difference": -0.055, "mean_absolute_difference_as_percent_of_the_mean_size": 15.8, "mean_absolute_difference_in_changes_between_members_as_percent_of_their_mean_size": 48.1}, "B2GP-PLYP-D3(BJ) against ωB97M-V": {"on_each_member's_sign": {"agree": 4, "disagree": 0}, "on_each_pair's_order": {"agree": 5, "disagree": 0, "too_close_to_tell": 1}, "mean_difference": -0.0225, "mean_absolute_difference_as_percent_of_the_mean_size": 5.7, "mean_absolute_difference_in_changes_between_members_as_percent_of_their_mean_size": 20.2}, "CCSD(T) against ωB97M-V": {"on_each_member's_sign": {"agree": 4, "disagree": 0}, "on_each_pair's_order": {"agree": 6, "disagree": 0}, "mean_difference": 0.0925, "mean_absolute_difference_as_percent_of_the_mean_size": 14.0, "mean_absolute_difference_in_changes_between_members_as_percent_of_their_mean_size": 26.8}}}, {"quantity": "the peak of the total cross section for ionisation by electrons, in Å²", "methods_and_checks": ["The binary-encounter-Bethe (BEB) model, on PySCF's Hartree–Fock orbitals with its threshold moved to DFT's ionisation energy, or on G₀W₀'s levels from ωB97X-D3(BJ). Both have core potentials beyond Ne. On 1 measured peak cross section of a transition metal's compound, BEB on Hartree–Fock's levels is off by 0.30 Å² (2.0%), but that is too few to judge."], "members": [{"member": "ZrMe", "note": "The methods disagree on the spin of ZrMe: the quartet is lower in PBE0-D3(BJ) and r²SCAN-D4, by up to 0.15 eV. The relaxed ZrMe is taken as the doublet in every method. In the reference determinant of CCSD(T), ZrMe is a mixture of spins (⟨S²⟩ is 1.03, against 0.75 for a pure doublet), which makes CCSD(T) and B2GP-PLYP-D3(BJ) less sure.", "BEB on Hartree–Fock's levels": 9.65, "BEB on G₀W₀'s levels": 11.0}, {"member": "ZrMeF", "note": "The singlet of ZrMeF lies too close to its triplet to be sure of its spin.", "BEB on Hartree–Fock's levels": 9.07, "BEB on G₀W₀'s levels": 10.4}, {"member": "ZrMeF2", "BEB on Hartree–Fock's levels": 8.93, "BEB on G₀W₀'s levels": 10.3}, {"member": "ZrMeF3", "BEB on Hartree–Fock's levels": 8.96, "BEB on G₀W₀'s levels": 10.5}], "agreement": {"BEB on G₀W₀'s levels against BEB on Hartree–Fock's levels": {"on_each_member's_sign": {"agree": 4, "disagree": 0}, "on_each_pair's_order": {"agree": 5, "disagree": 1}, "mean_difference": 1.4, "mean_absolute_difference_as_percent_of_the_mean_size": 15.3, "mean_absolute_difference_in_changes_between_members_as_percent_of_their_mean_size": 28.6}}}, {"quantity": "the mean static electronic polarisability, in Å³", "methods_and_checks": ["ωB97M-V without its VV10 term, in PySCF, with all electrons in x2c-TZVPPall and diffuse functions. The polarisability is the electronic part alone, from the dipole in small static fields. The check that follows covers only the members that are marked as within it. On 16 measured polarisabilities (of hydrides, halides, three metallocenes and OsO4), ωB97M-V is off by a mean of 0.31 Å³ (3.6%), which passes the limit of 6% that was set beforehand, as do its trends."], "members": [{"member": "ZrMe", "note": "It has no value, since the dipole didn't change linearly with the field. The methods disagree on the spin of ZrMe: the quartet is lower in PBE0-D3(BJ) and r²SCAN-D4, by up to 0.15 eV. The relaxed ZrMe is taken as the doublet in every method. In the reference determinant of CCSD(T), ZrMe is a mixture of spins (⟨S²⟩ is 1.03, against 0.75 for a pure doublet), which makes CCSD(T) and B2GP-PLYP-D3(BJ) less sure."}, {"member": "ZrMeF", "note": "The singlet of ZrMeF lies too close to its triplet to be sure of its spin.", "ωB97M-V": 14.0}, {"member": "ZrMeF2", "ωB97M-V": 9.25}, {"member": "ZrMeF3", "ωB97M-V": 7.61}]}]}